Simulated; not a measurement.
{"material": "amorphous Zr₀.₆Lu₀.₄O₁.₅₄N₀.₁₇ on 4H-SiC", "family": "amorphous insulators on GaN and silicon carbide", "design": {"channel": "4H-SiC", "host": "Zr", "guest": "Lu", "share": 0.4, "nitrogen": 0.1}, "what": "one periodic stack of amorphous Zr₀.₆Lu₀.₄O₁.₅₄N₀.₁₇ and 4H-SiC(0001), with two interfaces", "formula": "Lu14Zr21C120H24N8O63Si120", "method": "Quenched from the melt with the learned potential PET-MAD, and partly relaxed in r²SCAN with the channel's inner planes held. The barriers use this stack's line-up, HSE06 edges for the channel, and dielectric-dependent PBE0 edges for the vibrating glass. The channel is two mirrored halves, whose backs are capped with hydrogen and face each other across a gap.", "check_against_measurements": {"summary": "Barriers for holes were compared with 18 photoemission values from three groups, mostly of simple oxides on GaN. A change of insulator within one group's values was 0.63 eV off, against 1.03 eV for predicting no change, but among the metal oxides alone it was hardly better than predicting no change. Barriers for electrons failed the same check (1.6 eV off, no better than no change), and oxynitrides, the interface's own dipole and the other properties are unchecked.", "properties": {"barrier for holes": {"bar": "missed, with an error in a change of 0.63 eV, where 0.5 was allowed and predicting no change gives 1.03", "least_change_taken_as_resolved": "0.65 eV"}}, "failed": {"barrier for electrons": "an error in a change of 1.63 eV, against a bar of 0.50 and 1.60 for predicting no change"}}, "known_limit": "Against 12 measured cases on GaN and SiC, ten of this method's conduction edges were within about 0.8 eV, as often high as low. MgO's was about 3 eV too low, and that of an oxide of Al and Ti 1.5 eV too high. So a change in the barrier for electrons between insulators was no better than predicting none.", "caveats": ["By our own rule, a cell is partly crystallised if its cations' strongest Bragg peak is over half a perfect crystal's. Glassy ones have 0.15 to 0.4 of it, and some lie between.", "The hybrid's gaps of these glasses can miss those of real films by about 2 eV either way. Silica's is 9.9 eV against a measured 8.9 (Afanas'ev and Stesmans, 2000), and MgO's barriers on GaN are 2.3 eV for holes and 0.1 for electrons, against a measured 1.2 and 2.8 (Supardan and colleagues, 2019)."], "quench_ps": 13.8, "partly_crystallised": false, "strongest_bragg_peak_of_the_cations": 0.246, "barriers_ev": {"electrons": 0.111, "holes": 1.709}, "r2scan_gap_at_one_k_point_ev": 2.375, "largest_force_left_ev_angstrom": 0.467, "structure_from_learned_potential": {"lattice_angstrom": [[9.228, 5.328, 0.0], [-9.228, 5.328, 0.0], [0.0, 0.0, 44.463]], "sites_fractional": [["Si", 0.004, 0.5057, 0.6168], ["Si", 0.1719, 0.8396, 0.6167], ["Si", 0.0075, 0.0048, 0.6164], ["Si", 0.1675, 0.3361, 0.6154], ["Si", 0.3424, 0.6695, 0.6151], ["Si", 0.3343, 0.171, 0.614], ["Si", 0.4991, 0.5031, 0.6145], ["Si", 0.6721, 0.8372, 0.6167], ["Si", 0.5038, 0.0039, 0.6169], ["Si", 0.6656, 0.3383, 0.6188], ["Si", 0.8377, 0.6726, 0.6174], ["Si", 0.8339, 0.1678, 0.619], ["C", 0.1722, 0.6713, 0.6033], ["C", 0.3368, 0.0034, 0.6021], ["C", 0.1679, 0.1703, 0.6011], ["C", 0.3332, 0.5014, 0.6007], ["C", 0.5061, 0.8383, 0.6022], ["C", 0.5025, 0.3374, 0.6018], ["C", 0.6695, 0.67, 0.6025], ["C", 0.838, 0.0038, 0.6034], ["C", 0.6695, 0.172, 0.6036], ["C", 0.8352, 0.5033, 0.6037], ["C", 0.0044, 0.8369, 0.6025], ["C", 0.999, 0.3359, 0.603], ["Si", 0.1673, 0.6673, 0.56], ["Si", 0.3339, 0.0002, 0.5596], ["Si", 0.1664, 0.1671, 0.5592], ["Si", 0.333, 0.5, 0.559], ["Si", 0.5014, 0.8345, 0.5597], ["Si", 0.501, 0.334, 0.5595], ["Si", 0.6675, 0.6675, 0.5598], ["Si", 0.834, 0.0009, 0.5603], ["Si", 0.6675, 0.1681, 0.5606], ["Si", 0.8333, 0.5, 0.5605], ["Si", 0.0006, 0.8338, 0.5599], ["Si", 0.999, 0.3335, 0.5601], ["C", 0.1667, 0.5, 0.5457], ["C", 0.3333, 0.8333, 0.5457], ["C", 0.1667, 1.0, 0.5457], ["C", 0.3333, 0.3333, 0.5457], ["C", 0.5, 0.6667, 0.5457], ["C", 0.5, 0.1667, 0.5457], ["C", 0.6667, 0.5, 0.5457], ["C", 0.8333, 0.8333, 0.5457], ["C", 0.6667, 1.0, 0.5457], ["C", 0.8333, 0.3333, 0.5457], ["C", 0.0, 0.6667, 0.5457], ["C", 0.0, 0.1667, 0.5457], ["Si", 0.1667, 0.5, 0.5031], ["Si", 0.3333, 0.8333, 0.5031], ["Si", 0.1667, 1.0, 0.5031], ["Si", 0.3333, 0.3333, 0.5031], ["Si", 0.5, 0.6667, 0.5031], ["Si", 0.5, 0.1667, 0.5031], ["Si", 0.6667, 0.5, 0.5031], ["Si", 0.8333, 0.8333, 0.5031], ["Si", 0.6667, 1.0, 0.5031], ["Si", 0.8333, 0.3333, 0.5031], ["Si", 0.0, 0.6667, 0.5031], ["Si", 0.0, 0.1667, 0.5031], ["C", 0.1667, 0.6667, 0.4889], ["C", 0.3333, 0.0, 0.4889], ["C", 0.1667, 0.1667, 0.4889], ["C", 0.3333, 0.5, 0.4889], ["C", 0.5, 0.8333, 0.4889], ["C", 0.5, 0.3333, 0.4889], ["C", 0.6667, 0.6667, 0.4889], ["C", 0.8333, 0.0, 0.4889], ["C", 0.6667, 0.1667, 0.4889], ["C", 0.8333, 0.5, 0.4889], ["C", 0.0, 0.8333, 0.4889], ["C", 0.0, 0.3333, 0.4889], ["Si", 0.1667, 0.6667, 0.4464], ["Si", 0.3333, 0.0, 0.4464], ["Si", 0.1667, 0.1667, 0.4464], ["Si", 0.3333, 0.5, 0.4464], ["Si", 0.5, 0.8333, 0.4464], ["Si", 0.5, 0.3333, 0.4464], ["Si", 0.6667, 0.6667, 0.4464], ["Si", 0.8333, 0.0, 0.4464], ["Si", 0.6667, 0.1667, 0.4464], ["Si", 0.8333, 0.5, 0.4464], ["Si", 0.0, 0.8333, 0.4464], ["Si", 0.0, 0.3333, 0.4464], ["C", 1.0, 0.5, 0.4324], ["C", 0.1667, 0.8333, 0.4324], ["C", 0.0, 0.0, 0.4324], ["C", 0.1667, 0.3333, 0.4324], ["C", 0.3333, 0.6667, 0.4324], ["C", 0.3333, 0.1667, 0.4324], ["C", 0.5, 0.5, 0.4324], ["C", 0.6667, 0.8333, 0.4324], ["C", 0.5, 1.0, 0.4324], ["C", 0.6667, 0.3333, 0.4324], ["C", 0.8333, 0.6667, 0.4324], ["C", 0.8333, 0.1667, 0.4324], ["Si", 1.0, 0.5, 0.3898], ["Si", 0.1667, 0.8333, 0.3898], ["Si", 0.0, 0.0, 0.3898], ["Si", 0.1667, 0.3333, 0.3898], ["Si", 0.3333, 0.6667, 0.3898], ["Si", 0.3333, 0.1667, 0.3898], ["Si", 0.5, 0.5, 0.3898], ["Si", 0.6667, 0.8333, 0.3898], ["Si", 0.5, 1.0, 0.3898], ["Si", 0.6667, 0.3333, 0.3898], ["Si", 0.8333, 0.6667, 0.3898], ["Si", 0.8333, 0.1667, 0.3898], ["C", 0.1667, 0.6667, 0.3756], ["C", 0.3333, 0.0, 0.3756], ["C", 0.1667, 0.1667, 0.3756], ["C", 0.3333, 0.5, 0.3756], ["C", 0.5, 0.8333, 0.3756], ["C", 0.5, 0.3333, 0.3756], ["C", 0.6667, 0.6667, 0.3756], ["C", 0.8333, 0.0, 0.3756], ["C", 0.6667, 0.1667, 0.3756], ["C", 0.8333, 0.5, 0.3756], ["C", 0.0, 0.8333, 0.3756], ["C", 0.0, 0.3333, 0.3756], ["H", 0.1667, 0.6667, 0.3516], ["H", 0.3333, 0.0, 0.3516], ["H", 0.1667, 0.1667, 0.3516], ["H", 0.3333, 0.5, 0.3516], ["H", 0.5, 0.8333, 0.3516], ["H", 0.5, 0.3333, 0.3516], ["H", 0.6667, 0.6667, 0.3516], ["H", 0.8333, 0.0, 0.3516], ["H", 0.6667, 0.1667, 0.3516], ["H", 0.8333, 0.5, 0.3516], ["H", 0.0, 0.8333, 0.3516], ["H", 0.0, 0.3333, 0.3516], ["Si", 0.9966, 0.5003, 0.9976], ["Si", 0.1626, 0.8322, 0.0001], ["Si", 0.9994, 0.005, 0.9993], ["Si", 0.1726, 0.342, 0.9985], ["Si", 0.329, 0.6704, 0.0008], ["Si", 0.3293, 0.1644, 0.9993], ["Si", 0.5005, 0.5042, 0.9993], ["Si", 0.663, 0.8328, 0.0014], ["Si", 0.4975, 0.0024, 0.0006], ["Si", 0.6683, 0.3394, 0.9994], ["Si", 0.8329, 0.6746, 0.0004], ["Si", 0.8293, 0.1641, 0.9988], ["C", 0.1614, 0.6651, 0.0142], ["C", 0.3315, 0.0008, 0.0142], ["C", 0.1678, 0.172, 0.0132], ["C", 0.3349, 0.5048, 0.014], ["C", 0.4973, 0.8364, 0.0146], ["C", 0.498, 0.3342, 0.0126], ["C", 0.664, 0.6675, 0.0147], ["C", 0.8311, 0.0009, 0.0141], ["C", 0.6665, 0.1704, 0.0133], ["C", 0.8325, 0.5039, 0.0135], ["C", 0.9996, 0.8389, 0.0145], ["C", 0.9989, 0.3329, 0.012], ["Si", 0.1651, 0.6659, 0.0564], ["Si", 0.3329, 0.0001, 0.0566], ["Si", 0.167, 0.1677, 0.0562], ["Si", 0.3335, 0.5005, 0.0565], ["Si", 0.4992, 0.8338, 0.0569], ["Si", 0.4996, 0.3335, 0.0561], ["Si", 0.666, 0.6665, 0.0568], ["Si", 0.8334, 0.0004, 0.0565], ["Si", 0.6671, 0.1676, 0.0564], ["Si", 0.8335, 0.5007, 0.0562], ["Si", 0.9999, 0.8344, 0.0566], ["Si", 0.9999, 0.3332, 0.0556], ["C", 0.1667, 0.5, 0.0707], ["C", 0.3333, 0.8333, 0.0707], ["C", 0.1667, 1.0, 0.0707], ["C", 0.3333, 0.3333, 0.0707], ["C", 0.5, 0.6667, 0.0707], ["C", 0.5, 0.1667, 0.0707], ["C", 0.6667, 0.5, 0.0707], ["C", 0.8333, 0.8333, 0.0707], ["C", 0.6667, 1.0, 0.0707], ["C", 0.8333, 0.3333, 0.0707], ["C", 0.0, 0.6667, 0.0707], ["C", 0.0, 0.1667, 0.0707], ["Si", 0.1667, 0.5, 0.1133], ["Si", 0.3333, 0.8333, 0.1133], ["Si", 0.1667, 1.0, 0.1133], ["Si", 0.3333, 0.3333, 0.1133], ["Si", 0.5, 0.6667, 0.1133], ["Si", 0.5, 0.1667, 0.1133], ["Si", 0.6667, 0.5, 0.1133], ["Si", 0.8333, 0.8333, 0.1133], ["Si", 0.6667, 1.0, 0.1133], ["Si", 0.8333, 0.3333, 0.1133], ["Si", 0.0, 0.6667, 0.1133], ["Si", 0.0, 0.1667, 0.1133], ["C", 0.1667, 0.6667, 0.1274], ["C", 0.3333, 0.0, 0.1274], ["C", 0.1667, 0.1667, 0.1274], ["C", 0.3333, 0.5, 0.1274], ["C", 0.5, 0.8333, 0.1274], ["C", 0.5, 0.3333, 0.1274], ["C", 0.6667, 0.6667, 0.1274], ["C", 0.8333, 0.0, 0.1274], ["C", 0.6667, 0.1667, 0.1274], ["C", 0.8333, 0.5, 0.1274], ["C", 0.0, 0.8333, 0.1274], ["C", 0.0, 0.3333, 0.1274], ["Si", 0.1667, 0.6667, 0.1699], ["Si", 0.3333, 0.0, 0.1699], ["Si", 0.1667, 0.1667, 0.1699], ["Si", 0.3333, 0.5, 0.1699], ["Si", 0.5, 0.8333, 0.1699], ["Si", 0.5, 0.3333, 0.1699], ["Si", 0.6667, 0.6667, 0.1699], ["Si", 0.8333, 0.0, 0.1699], ["Si", 0.6667, 0.1667, 0.1699], ["Si", 0.8333, 0.5, 0.1699], ["Si", 0.0, 0.8333, 0.1699], ["Si", 0.0, 0.3333, 0.1699], ["C", 1.0, 0.5, 0.1839], ["C", 0.1667, 0.8333, 0.1839], ["C", 0.0, 0.0, 0.1839], ["C", 0.1667, 0.3333, 0.1839], ["C", 0.3333, 0.6667, 0.1839], ["C", 0.3333, 0.1667, 0.1839], ["C", 0.5, 0.5, 0.1839], ["C", 0.6667, 0.8333, 0.1839], ["C", 0.5, 1.0, 0.1839], ["C", 0.6667, 0.3333, 0.1839], ["C", 0.8333, 0.6667, 0.1839], ["C", 0.8333, 0.1667, 0.1839], ["Si", 1.0, 0.5, 0.2265], ["Si", 0.1667, 0.8333, 0.2265], ["Si", 0.0, 0.0, 0.2265], ["Si", 0.1667, 0.3333, 0.2265], ["Si", 0.3333, 0.6667, 0.2265], ["Si", 0.3333, 0.1667, 0.2265], ["Si", 0.5, 0.5, 0.2265], ["Si", 0.6667, 0.8333, 0.2265], ["Si", 0.5, 1.0, 0.2265], ["Si", 0.6667, 0.3333, 0.2265], ["Si", 0.8333, 0.6667, 0.2265], ["Si", 0.8333, 0.1667, 0.2265], ["C", 0.1667, 0.6667, 0.2407], ["C", 0.3333, 0.0, 0.2407], ["C", 0.1667, 0.1667, 0.2407], ["C", 0.3333, 0.5, 0.2407], ["C", 0.5, 0.8333, 0.2407], ["C", 0.5, 0.3333, 0.2407], ["C", 0.6667, 0.6667, 0.2407], ["C", 0.8333, 0.0, 0.2407], ["C", 0.6667, 0.1667, 0.2407], ["C", 0.8333, 0.5, 0.2407], ["C", 0.0, 0.8333, 0.2407], ["C", 0.0, 0.3333, 0.2407], ["H", 0.1667, 0.6667, 0.2648], ["H", 0.3333, 0.0, 0.2648], ["H", 0.1667, 0.1667, 0.2648], ["H", 0.3333, 0.5, 0.2648], ["H", 0.5, 0.8333, 0.2648], ["H", 0.5, 0.3333, 0.2648], ["H", 0.6667, 0.6667, 0.2648], ["H", 0.8333, 0.0, 0.2648], ["H", 0.6667, 0.1667, 0.2648], ["H", 0.8333, 0.5, 0.2648], ["H", 0.0, 0.8333, 0.2648], ["H", 0.0, 0.3333, 0.2648], ["Lu", 0.2573, 0.2207, 0.8171], ["O", 0.0246, 0.0085, 0.6534], ["O", 0.299, 0.0311, 0.8295], ["O", 0.1834, 0.8492, 0.6542], ["O", 0.466, 0.2694, 0.899], ["Lu", 0.872, 0.9898, 0.6863], ["O", 0.7226, 0.5058, 0.8928], ["O", 0.9816, 0.4933, 0.9613], ["O", 0.1044, 0.592, 0.8538], ["Zr", 0.0176, 0.3454, 0.6803], ["O", 0.5063, 0.7705, 0.9114], ["O", 0.2841, 0.6843, 0.8004], ["O", 0.4487, 0.1451, 0.7015], ["O", 0.0185, 0.7435, 0.9062], ["Zr", 0.6012, 0.5293, 0.7508], ["O", 0.0073, 0.0246, 0.9628], ["O", 0.8205, 0.3739, 0.7872], ["O", 0.6969, 0.8446, 0.715], ["O", 0.8403, 0.1232, 0.7768], ["O", 0.1061, 0.2048, 0.8492], ["O", 0.5798, 0.0935, 0.9064], ["O", 0.3962, 0.5326, 0.7599], ["N", 0.6482, 0.3407, 0.6584], ["Zr", 0.5305, 0.6891, 0.6848], ["O", 0.9962, 0.3442, 0.8951], ["O", 0.8149, 0.1432, 0.961], ["O", 0.2739, 0.2575, 0.7083], ["O", 0.0188, 0.5185, 0.6549], ["Zr", 0.0327, 0.5438, 0.805], ["Lu", 0.1391, 0.8099, 0.8674], ["Zr", 0.9961, 0.7862, 0.7469], ["Zr", 0.3875, 0.5716, 0.936], ["O", 0.5067, 0.0151, 0.9629], ["Lu", 0.8732, 0.3007, 0.7469], ["O", 0.0681, 0.0935, 0.9061], ["Zr", 0.4587, 0.1044, 0.8675], ["O", 0.4986, 0.5109, 0.9618], ["O", 0.629, 0.5776, 0.798], ["Lu", 0.2701, 0.6812, 0.7484], ["N", 0.541, 0.3334, 0.7654], ["Lu", 0.1246, 0.9517, 0.9324], ["O", 0.5109, 0.0075, 0.6536], ["Lu", 0.1961, 0.0169, 0.6847], ["O", 0.7753, 0.9843, 0.9003], ["O", 0.0162, 0.9374, 0.7145], ["Lu", 0.8543, 0.7412, 0.8139], ["O", 0.365, 0.6716, 0.6517], ["Lu", 0.872, 0.5735, 0.9348], ["N", 0.0332, 0.7285, 0.7898], ["Zr", 0.6432, 0.3664, 0.8073], ["Zr", 0.7766, 0.1585, 0.8184], ["O", 0.8184, 0.6018, 0.7364], ["N", 0.576, 0.5311, 0.7044], ["O", 0.4757, 0.328, 0.8397], ["O", 0.2853, 0.9882, 0.8949], ["Lu", 0.492, 0.1204, 0.7478], ["Zr", 0.6498, 0.1656, 0.682], ["O", 0.6645, 0.3418, 0.9612], ["Zr", 0.5227, 0.4595, 0.8767], ["O", 0.4094, 0.7503, 0.7088], ["O", 0.1737, 0.4955, 0.7086], ["Lu", 0.8635, 0.4288, 0.8688], ["Zr", 0.6404, 0.9624, 0.9352], ["O", 0.8439, 0.3643, 0.7024], ["O", 0.3251, 0.1764, 0.6505], ["O", 0.3253, 0.6715, 0.964], ["O", 0.5682, 0.1132, 0.7964], ["O", 0.3282, 0.1481, 0.9615], ["N", 0.7734, 0.992, 0.8404], ["Zr", 0.4498, 0.62, 0.8057], ["O", 0.8409, 0.8376, 0.7705], ["N", 0.8312, 0.1629, 0.6586], ["O", 0.292, 0.4452, 0.8246], ["N", 0.4541, 0.9141, 0.8508], ["O", 0.1595, 0.337, 0.652], ["O", 0.5606, 0.6671, 0.8491], ["Zr", 0.5044, 0.1876, 0.9367], ["O", 0.9817, 0.8712, 0.8511], ["Zr", 0.1994, 0.3343, 0.7407], ["O", 0.4838, 0.5031, 0.6512], ["Zr", 0.4565, 0.3383, 0.6813], ["O", 0.0886, 0.4617, 0.7658], ["O", 0.8298, 0.688, 0.9643], ["Zr", 0.379, 0.9156, 0.8064], ["O", 0.6762, 0.2492, 0.8473], ["O", 0.845, 0.6807, 0.6538], ["O", 0.1906, 0.3631, 0.961], ["O", 0.3335, 0.9129, 0.7614], ["Lu", 0.2193, 0.6965, 0.6805], ["Zr", 0.7244, 0.9291, 0.7572], ["O", 0.1817, 0.2121, 0.7738], ["Zr", 0.1593, 0.4132, 0.8645], ["O", 0.8289, 0.5371, 0.8305], ["Lu", 0.8027, 0.5371, 0.6883], ["O", 0.6507, 0.8316, 0.9649], ["O", 0.1253, 0.7396, 0.7197], ["O", 0.9572, 0.342, 0.8331], ["N", 0.3398, 0.4676, 0.8932], ["O", 0.6672, 0.1037, 0.7282], ["Lu", 0.0116, 0.2156, 0.9344], ["O", 0.6794, 0.8352, 0.6544], ["Zr", 0.5957, 0.8583, 0.8678], ["Zr", 0.9481, 0.025, 0.869], ["O", 0.5518, 0.8267, 0.7828], ["O", 0.9873, 0.2081, 0.7176], ["O", 0.1585, 0.8315, 0.9643]]}, "structure_after_r2scan": {"lattice_angstrom": [[9.228, 5.328, 0.0], [-9.228, 5.328, 0.0], [0.0, 0.0, 44.463]], "sites_fractional": [["Si", 0.9989, 0.4974, 0.6169], ["Si", 0.1681, 0.8331, 0.6168], ["Si", 0.0027, 0.9986, 0.6163], ["Si", 0.1645, 0.3305, 0.6156], ["Si", 0.3377, 0.6631, 0.6149], ["Si", 0.33, 0.1652, 0.614], ["Si", 0.4974, 0.4979, 0.6149], ["Si", 0.6665, 0.829, 0.6169], ["Si", 0.4992, 0.9967, 0.6165], ["Si", 0.6613, 0.3316, 0.6196], ["Si", 0.8333, 0.6664, 0.6179], ["Si", 0.8286, 0.1586, 0.6191], ["C", 0.1674, 0.6646, 0.6035], ["C", 0.3331, 0.998, 0.6022], ["C", 0.1641, 0.165, 0.6011], ["C", 0.3312, 0.4961, 0.601], ["C", 0.5017, 0.832, 0.6021], ["C", 0.4993, 0.3319, 0.6021], ["C", 0.6666, 0.6643, 0.6024], ["C", 0.8333, 0.9965, 0.6033], ["C", 0.6659, 0.1662, 0.6038], ["C", 0.8316, 0.4976, 0.6042], ["C", 0.0009, 0.8313, 0.6028], ["C", 0.9956, 0.3296, 0.6032], ["Si", 0.1665, 0.6662, 0.56], ["Si", 0.3332, 0.9994, 0.5597], ["Si", 0.1657, 0.1663, 0.5592], ["Si", 0.3328, 0.4991, 0.5592], ["Si", 0.5008, 0.8333, 0.5597], ["Si", 0.5006, 0.3332, 0.5597], ["Si", 0.667, 0.6665, 0.5599], ["Si", 0.8332, 0.9995, 0.5603], ["Si", 0.667, 0.1673, 0.5607], ["Si", 0.8325, 0.4989, 0.5606], ["Si", 0.0001, 0.8329, 0.5601], ["Si", 0.9983, 0.3323, 0.5602], ["C", 0.1667, 0.5, 0.5457], ["C", 0.3333, 0.8333, 0.5457], ["C", 0.1667, 1.0, 0.5457], ["C", 0.3333, 0.3333, 0.5457], ["C", 0.5, 0.6667, 0.5457], ["C", 0.5, 0.1667, 0.5457], ["C", 0.6667, 0.5, 0.5457], ["C", 0.8333, 0.8333, 0.5457], ["C", 0.6667, 1.0, 0.5457], ["C", 0.8333, 0.3333, 0.5457], ["C", 0.0, 0.6667, 0.5457], ["C", 0.0, 0.1667, 0.5457], ["Si", 0.1667, 0.5, 0.5031], ["Si", 0.3333, 0.8333, 0.5031], ["Si", 0.1667, 1.0, 0.5031], ["Si", 0.3333, 0.3333, 0.5031], ["Si", 0.5, 0.6667, 0.5031], ["Si", 0.5, 0.1667, 0.5031], ["Si", 0.6667, 0.5, 0.5031], ["Si", 0.8333, 0.8333, 0.5031], ["Si", 0.6667, 1.0, 0.5031], ["Si", 0.8333, 0.3333, 0.5031], ["Si", 0.0, 0.6667, 0.5031], ["Si", 0.0, 0.1667, 0.5031], ["C", 0.1667, 0.6667, 0.4889], ["C", 0.3333, 0.0, 0.4889], ["C", 0.1667, 0.1667, 0.4889], ["C", 0.3333, 0.5, 0.4889], ["C", 0.5, 0.8333, 0.4889], ["C", 0.5, 0.3333, 0.4889], ["C", 0.6667, 0.6667, 0.4889], ["C", 0.8333, 0.0, 0.4889], ["C", 0.6667, 0.1667, 0.4889], ["C", 0.8333, 0.5, 0.4889], ["C", 0.0, 0.8333, 0.4889], ["C", 0.0, 0.3333, 0.4889], ["Si", 0.1667, 0.6667, 0.4464], ["Si", 0.3333, 0.0, 0.4464], ["Si", 0.1667, 0.1667, 0.4464], ["Si", 0.3333, 0.5, 0.4464], ["Si", 0.5, 0.8333, 0.4464], ["Si", 0.5, 0.3333, 0.4464], ["Si", 0.6667, 0.6667, 0.4464], ["Si", 0.8333, 0.0, 0.4464], ["Si", 0.6667, 0.1667, 0.4464], ["Si", 0.8333, 0.5, 0.4464], ["Si", 0.0, 0.8333, 0.4464], ["Si", 0.0, 0.3333, 0.4464], ["C", 1.0, 0.5, 0.4324], ["C", 0.1667, 0.8333, 0.4324], ["C", 0.0, 0.0, 0.4324], ["C", 0.1667, 0.3333, 0.4324], ["C", 0.3333, 0.6667, 0.4324], ["C", 0.3333, 0.1667, 0.4324], ["C", 0.5, 0.5, 0.4324], ["C", 0.6667, 0.8333, 0.4324], ["C", 0.5, 1.0, 0.4324], ["C", 0.6667, 0.3333, 0.4324], ["C", 0.8333, 0.6667, 0.4324], ["C", 0.8333, 0.1667, 0.4324], ["Si", 1.0, 0.5, 0.3898], ["Si", 0.1667, 0.8333, 0.3898], ["Si", 0.0, 0.0, 0.3898], ["Si", 0.1667, 0.3333, 0.3898], ["Si", 0.3333, 0.6667, 0.3898], ["Si", 0.3333, 0.1667, 0.3898], ["Si", 0.5, 0.5, 0.3898], ["Si", 0.6667, 0.8333, 0.3898], ["Si", 0.5, 1.0, 0.3898], ["Si", 0.6667, 0.3333, 0.3898], ["Si", 0.8333, 0.6667, 0.3898], ["Si", 0.8333, 0.1667, 0.3898], ["C", 0.1667, 0.6667, 0.3756], ["C", 0.3333, 0.0, 0.3756], ["C", 0.1667, 0.1667, 0.3756], ["C", 0.3333, 0.5, 0.3756], ["C", 0.5, 0.8333, 0.3756], ["C", 0.5, 0.3333, 0.3756], ["C", 0.6667, 0.6667, 0.3756], ["C", 0.8333, 0.0, 0.3756], ["C", 0.6667, 0.1667, 0.3756], ["C", 0.8333, 0.5, 0.3756], ["C", 0.0, 0.8333, 0.3756], ["C", 0.0, 0.3333, 0.3756], ["H", 0.1667, 0.6667, 0.3516], ["H", 0.3333, 0.0, 0.3516], ["H", 0.1667, 0.1667, 0.3516], ["H", 0.3333, 0.5, 0.3516], ["H", 0.5, 0.8333, 0.3516], ["H", 0.5, 0.3333, 0.3516], ["H", 0.6667, 0.6667, 0.3516], ["H", 0.8333, 0.0, 0.3516], ["H", 0.6667, 0.1667, 0.3516], ["H", 0.8333, 0.5, 0.3516], ["H", 0.0, 0.8333, 0.3516], ["H", 0.0, 0.3333, 0.3516], ["Si", 0.0011, 0.5007, 0.9985], ["Si", 0.169, 0.8366, 0.9991], ["Si", 0.002, 0.0032, 0.0002], ["Si", 0.1672, 0.3371, 0.0001], ["Si", 0.3355, 0.6731, 0.0003], ["Si", 0.3343, 0.1676, 0.9995], ["Si", 0.4996, 0.502, 0.9988], ["Si", 0.6686, 0.8369, 0.0003], ["Si", 0.5006, 0.0043, 0.0008], ["Si", 0.6657, 0.3336, 0.001], ["Si", 0.8379, 0.674, 0.9993], ["Si", 0.8315, 0.1657, 0.9992], ["C", 0.167, 0.6682, 0.0134], ["C", 0.3342, 0.0025, 0.0143], ["C", 0.1694, 0.171, 0.0135], ["C", 0.3344, 0.5037, 0.0135], ["C", 0.5017, 0.8376, 0.0143], ["C", 0.4997, 0.3361, 0.0136], ["C", 0.6672, 0.668, 0.0128], ["C", 0.8345, 0.0017, 0.0143], ["C", 0.6678, 0.1689, 0.0143], ["C", 0.8338, 0.5029, 0.013], ["C", 0.0023, 0.8368, 0.0142], ["C", 0.9995, 0.3338, 0.0134], ["Si", 0.1664, 0.6667, 0.0561], ["Si", 0.3332, 0.0003, 0.0565], ["Si", 0.1673, 0.1674, 0.0563], ["Si", 0.3334, 0.5004, 0.0564], ["Si", 0.5001, 0.8342, 0.0567], ["Si", 0.4997, 0.3339, 0.0564], ["Si", 0.6667, 0.6666, 0.0561], ["Si", 0.8335, 0.0003, 0.0565], ["Si", 0.6671, 0.1669, 0.0567], ["Si", 0.8336, 0.5007, 0.0561], ["Si", 0.0003, 0.8337, 0.0564], ["Si", 0.9997, 0.3332, 0.0562], ["C", 0.1667, 0.5, 0.0707], ["C", 0.3333, 0.8333, 0.0707], ["C", 0.1667, 1.0, 0.0707], ["C", 0.3333, 0.3333, 0.0707], ["C", 0.5, 0.6667, 0.0707], ["C", 0.5, 0.1667, 0.0707], ["C", 0.6667, 0.5, 0.0707], ["C", 0.8333, 0.8333, 0.0707], ["C", 0.6667, 1.0, 0.0707], ["C", 0.8333, 0.3333, 0.0707], ["C", 0.0, 0.6667, 0.0707], ["C", 0.0, 0.1667, 0.0707], ["Si", 0.1667, 0.5, 0.1133], ["Si", 0.3333, 0.8333, 0.1133], ["Si", 0.1667, 1.0, 0.1133], ["Si", 0.3333, 0.3333, 0.1133], ["Si", 0.5, 0.6667, 0.1133], ["Si", 0.5, 0.1667, 0.1133], ["Si", 0.6667, 0.5, 0.1133], ["Si", 0.8333, 0.8333, 0.1133], ["Si", 0.6667, 1.0, 0.1133], ["Si", 0.8333, 0.3333, 0.1133], ["Si", 0.0, 0.6667, 0.1133], ["Si", 0.0, 0.1667, 0.1133], ["C", 0.1667, 0.6667, 0.1274], ["C", 0.3333, 0.0, 0.1274], ["C", 0.1667, 0.1667, 0.1274], ["C", 0.3333, 0.5, 0.1274], ["C", 0.5, 0.8333, 0.1274], ["C", 0.5, 0.3333, 0.1274], ["C", 0.6667, 0.6667, 0.1274], ["C", 0.8333, 0.0, 0.1274], ["C", 0.6667, 0.1667, 0.1274], ["C", 0.8333, 0.5, 0.1274], ["C", 0.0, 0.8333, 0.1274], ["C", 0.0, 0.3333, 0.1274], ["Si", 0.1667, 0.6667, 0.1699], ["Si", 0.3333, 0.0, 0.1699], ["Si", 0.1667, 0.1667, 0.1699], ["Si", 0.3333, 0.5, 0.1699], ["Si", 0.5, 0.8333, 0.1699], ["Si", 0.5, 0.3333, 0.1699], ["Si", 0.6667, 0.6667, 0.1699], ["Si", 0.8333, 0.0, 0.1699], ["Si", 0.6667, 0.1667, 0.1699], ["Si", 0.8333, 0.5, 0.1699], ["Si", 0.0, 0.8333, 0.1699], ["Si", 0.0, 0.3333, 0.1699], ["C", 1.0, 0.5, 0.1839], ["C", 0.1667, 0.8333, 0.1839], ["C", 0.0, 0.0, 0.1839], ["C", 0.1667, 0.3333, 0.1839], ["C", 0.3333, 0.6667, 0.1839], ["C", 0.3333, 0.1667, 0.1839], ["C", 0.5, 0.5, 0.1839], ["C", 0.6667, 0.8333, 0.1839], ["C", 0.5, 1.0, 0.1839], ["C", 0.6667, 0.3333, 0.1839], ["C", 0.8333, 0.6667, 0.1839], ["C", 0.8333, 0.1667, 0.1839], ["Si", 1.0, 0.5, 0.2265], ["Si", 0.1667, 0.8333, 0.2265], ["Si", 0.0, 0.0, 0.2265], ["Si", 0.1667, 0.3333, 0.2265], ["Si", 0.3333, 0.6667, 0.2265], ["Si", 0.3333, 0.1667, 0.2265], ["Si", 0.5, 0.5, 0.2265], ["Si", 0.6667, 0.8333, 0.2265], ["Si", 0.5, 1.0, 0.2265], ["Si", 0.6667, 0.3333, 0.2265], ["Si", 0.8333, 0.6667, 0.2265], ["Si", 0.8333, 0.1667, 0.2265], ["C", 0.1667, 0.6667, 0.2407], ["C", 0.3333, 0.0, 0.2407], ["C", 0.1667, 0.1667, 0.2407], ["C", 0.3333, 0.5, 0.2407], ["C", 0.5, 0.8333, 0.2407], ["C", 0.5, 0.3333, 0.2407], ["C", 0.6667, 0.6667, 0.2407], ["C", 0.8333, 0.0, 0.2407], ["C", 0.6667, 0.1667, 0.2407], ["C", 0.8333, 0.5, 0.2407], ["C", 0.0, 0.8333, 0.2407], ["C", 0.0, 0.3333, 0.2407], ["H", 0.1667, 0.6667, 0.2648], ["H", 0.3333, 0.0, 0.2648], ["H", 0.1667, 0.1667, 0.2648], ["H", 0.3333, 0.5, 0.2648], ["H", 0.5, 0.8333, 0.2648], ["H", 0.5, 0.3333, 0.2648], ["H", 0.6667, 0.6667, 0.2648], ["H", 0.8333, 0.0, 0.2648], ["H", 0.6667, 0.1667, 0.2648], ["H", 0.8333, 0.5, 0.2648], ["H", 0.0, 0.8333, 0.2648], ["H", 0.0, 0.3333, 0.2648], ["Lu", 0.1959, 0.163, 0.8171], ["O", 0.0148, 0.9993, 0.6535], ["O", 0.2345, 0.9716, 0.8284], ["O", 0.1774, 0.8365, 0.6544], ["O", 0.3742, 0.1851, 0.8973], ["Lu", 0.8524, 0.9617, 0.686], ["O", 0.6389, 0.3777, 0.9032], ["O", 0.9925, 0.4944, 0.9621], ["O", 0.0518, 0.5283, 0.8518], ["Zr", 0.0057, 0.3179, 0.681], ["O", 0.4412, 0.7047, 0.9091], ["O", 0.2305, 0.6343, 0.7995], ["O", 0.4375, 0.128, 0.7003], ["O", 0.935, 0.6339, 0.9011], ["Zr", 0.5769, 0.4986, 0.7505], ["O", 0.009, 0.0117, 0.9636], ["O", 0.77, 0.3204, 0.7875], ["O", 0.6733, 0.8164, 0.7135], ["O", 0.7867, 0.0652, 0.7773], ["O", 0.0481, 0.146, 0.8505], ["O", 0.5102, 0.0316, 0.9059], ["O", 0.3448, 0.4792, 0.7623], ["N", 0.6458, 0.3313, 0.6596], ["Zr", 0.506, 0.6683, 0.685], ["O", 0.9425, 0.2872, 0.8954], ["O", 0.826, 0.1555, 0.9625], ["O", 0.2474, 0.2136, 0.7061], ["O", 0.0064, 0.501, 0.6558], ["Zr", 0.9816, 0.4852, 0.8045], ["Lu", 0.0576, 0.7332, 0.8636], ["Zr", 0.9639, 0.7425, 0.746], ["Zr", 0.3377, 0.5177, 0.9373], ["O", 0.5049, 0.0137, 0.9632], ["Lu", 0.8388, 0.2491, 0.7478], ["O", 0.9915, 0.0108, 0.9068], ["Zr", 0.379, 0.022, 0.8696], ["O", 0.485, 0.5001, 0.9609], ["O", 0.5746, 0.5215, 0.7984], ["Lu", 0.2335, 0.6277, 0.7482], ["N", 0.5119, 0.295, 0.7627], ["Lu", 0.0392, 0.8634, 0.9325], ["O", 0.5016, 0.9936, 0.6532], ["Lu", 0.1793, 0.0043, 0.6839], ["O", 0.6986, 0.9188, 0.8988], ["O", 0.9957, 0.8993, 0.7144], ["Lu", 0.7958, 0.6842, 0.8132], ["O", 0.3516, 0.6585, 0.6517], ["Lu", 0.8299, 0.5054, 0.9386], ["N", 0.9776, 0.6719, 0.7908], ["Zr", 0.5882, 0.3158, 0.8071], ["Zr", 0.7098, 0.0985, 0.8183], ["O", 0.7819, 0.5669, 0.7312], ["N", 0.496, 0.4964, 0.709], ["O", 0.4126, 0.2765, 0.8378], ["O", 0.1983, 0.8968, 0.8923], ["Lu", 0.4512, 0.0751, 0.7465], ["Zr", 0.6365, 0.1465, 0.682], ["O", 0.6561, 0.3258, 0.9634], ["Zr", 0.4484, 0.3781, 0.8783], ["O", 0.382, 0.7292, 0.7098], ["O", 0.1604, 0.4608, 0.7101], ["Lu", 0.8003, 0.3644, 0.87], ["Zr", 0.5584, 0.8881, 0.9341], ["O", 0.8302, 0.3299, 0.7037], ["O", 0.3172, 0.1667, 0.6504], ["O", 0.3498, 0.6822, 0.9631], ["O", 0.5079, 0.0564, 0.7946], ["O", 0.3471, 0.1681, 0.9624], ["N", 0.7104, 0.9306, 0.8384], ["Zr", 0.3911, 0.5626, 0.8058], ["O", 0.7779, 0.769, 0.7684], ["N", 0.8215, 0.1452, 0.6584], ["O", 0.2258, 0.3881, 0.8239], ["N", 0.3935, 0.8517, 0.8479], ["O", 0.1557, 0.3293, 0.6522], ["O", 0.4963, 0.6024, 0.8487], ["Zr", 0.497, 0.1814, 0.9344], ["O", 0.9098, 0.811, 0.8514], ["Zr", 0.1821, 0.292, 0.739], ["O", 0.4871, 0.4958, 0.6518], ["Zr", 0.4477, 0.3238, 0.6814], ["O", 0.0428, 0.4154, 0.7662], ["O", 0.851, 0.6846, 0.9619], ["Zr", 0.315, 0.862, 0.8046], ["O", 0.6114, 0.1905, 0.8466], ["O", 0.8367, 0.6688, 0.6544], ["O", 0.1707, 0.3471, 0.962], ["O", 0.2688, 0.8644, 0.7586], ["Lu", 0.2041, 0.6795, 0.6802], ["Zr", 0.6713, 0.8761, 0.7565], ["O", 0.1434, 0.1598, 0.7722], ["Zr", 0.1001, 0.3564, 0.864], ["O", 0.7663, 0.4827, 0.8334], ["Lu", 0.8349, 0.5233, 0.6861], ["O", 0.6626, 0.8399, 0.9636], ["O", 0.0624, 0.6651, 0.717], ["O", 0.8936, 0.278, 0.8337], ["N", 0.2795, 0.3996, 0.8945], ["O", 0.6329, 0.0656, 0.7276], ["Lu", 0.992, 0.1757, 0.9352], ["O", 0.6669, 0.8202, 0.6543], ["Zr", 0.5325, 0.7941, 0.866], ["Zr", 0.8806, 0.9676, 0.8692], ["O", 0.49, 0.7655, 0.7791], ["O", 0.9661, 0.1719, 0.7168], ["O", 0.1725, 0.8442, 0.9631]]}, "definitions": "The barrier for holes is the channel's valence edge less the insulator's, and that for electrons is the insulator's conduction edge less the channel's. By our own rule, the glass's valence edge passes over one filled level for every 20 anions, which in oxides usually puts it 0.2 to 0.7 eV under the highest, and with nitrogen can put it further. Its conduction edge passes over up to as many empty levels that are spread over fewer than ten atoms.", "run_times": ["r²SCAN and HSE06 on the channel's crystal (8 atoms): 8 s on 16 vCPUs (Intel Xeon).", "melt, quench and vibrations of the glass with PET-MAD, 6 runs (95 atoms): 1,114 to 2,303 s each on 4 vCPUs (AMD EPYC, Intel Xeon).", "r²SCAN relaxation of the glass in the DFT code, 6 runs (95 atoms): 210 to 683 s each on 16 vCPUs (Intel Xeon).", "levels of the glass in the DFT code, once with HSE06 and twice with dielectric-dependent PBE0, 6 runs (95 atoms): 514 to 1,696 s each on 16 vCPUs (Intel Xeon).", "melt and quench of the insulator on the channel with PET-MAD, 10 runs (274 atoms): 1,261 to 1,899 s each on 16 vCPUs (AMD EPYC).", "r²SCAN relaxation of the stack in the DFT code, 10 runs (370 atoms): 257 to 651 s each on 16 vCPUs (Intel Xeon)."]}